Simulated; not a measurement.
{"formula": "KCeFeSe3", "space_group": "Cmcm", "property": "altermagnetism and spin splitting", "method": {"name": "r²SCAN+rVV10", "program": "dft", "known_error": "Its classing of a given order agreed with a second analysis for all 137 antiferromagnets in our tests, so it is as sure as the calculated order and structure."}, "notes": ["The remaining notes are on the crystal's structure and ground state.", "r²SCAN leaves the 4f electron of trivalent Ce at the Fermi level, which can make an insulator a metal. A partly filled 4f shell has several states in r²SCAN, and a calculation can end in one that is up to 0.1 eV per atom above the lowest.", "r²SCAN+rVV10 can give a metal moments that are too large, or that the real one lacks, and can choose the wrong order.", "r²SCAN puts the magnetic metals Cr, Fe and Co too low in energy beside many of their compounds, so this crystal's energy above the hull may be too high."], "caution": "The crystal's structure or ground state is in some doubt; see the notes after the results.", "values": {"is_altermagnet": false, "largest_spin_moment_within_a_sphere_μB": 3.3, "best_other_order_less_best_altermagnet_meV_per_magnetic_atom": -41}, "structure": {"cell": {"a": 4.215, "b": 14.408, "c": 11.052}, "sites": [["K", "4c", 0, 0.254, 0.25], ["Ce", "4a", 0, 0, 0], ["Fe", "4c", 0, 0.5294, 0.25], ["Se", "4c", 0, 0.9315, 0.25], ["Se", "8f", 0, 0.3698, 0.573]], "relaxed_in": "r²SCAN+rVV10", "starting_structure": "a calculated one from the Alexandria database"}, "ground_state": {"method": "r²SCAN+rVV10", "program": "dft", "energy_above_hull_meV_per_atom": 55, "magnetic_order": "antiferromagnetic", "kind_of_order_is_decided_in_this_method": false}, "notes_on_the_results": {"notes": ["In the calculated order, Fe spins are parallel out to 7.00 Å, and opposed in all of the Fe–Fe pairs at 7.51 Å and in none at 8.43 Å. In the calculated order, Ce spins are parallel out to 6.95 Å, and opposed in all of the Ce–Ce pairs at 7.51 Å and in none at 8.43 Å. The real crystal's pattern can be another.", "It isn't an altermagnet, since a translation takes one spin's atoms to the other's, which makes the two spins' bands the same at every k-point. Of the orders that were searched, the best altermagnet lies 41 meV per Ce or Fe atom higher. That compares the best order of each sort on the structure and k-points of the search's rougher runs, and so leaves out what each gains by relaxing.", "The remaining notes are on the crystal's structure and ground state.", "The magnetic order is undecided, since the lowest states are too close to rank with confidence.", "The ground state's bands, in r²SCAN+rVV10, touch or overlap only slightly, and that functional can close a real gap."]}}